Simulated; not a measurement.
{"formula": "ZnNiP4O12", "space_group": "C2/c", "property": "relaxed structure and formation energy", "method": {"name": "r²SCAN+U (U = 2.4 eV on Ni)", "program": "dft", "known_error": "On oxides and halides with a U in our tests, it missed measured formation enthalpies by 0.03 eV per atom and volumes by 1% on average. Its competing phases and elements may have used any of our builds. Put on one zero, their energies agreed within 0.13 meV per atom in nine of ten, but about one magnetic run in fifty ended in another state."}, "notes": ["A learned potential took the relaxation's first steps, and DFT finished it. No distortion of lower symmetry was looked for, except any that an order of spins or orbitals brings, so the crystal may be unstable against one.", "The hull is built from a list of measured and predicted phases of these elements, in the same method. Most of those were relaxed by a learned potential and then loosely by DFT, which in a few left the potential's cell as it was.", "The energies of the metals with a U, and of O₂, F₂ and Cl₂, each have a shift that is fitted to measured formation enthalpies.", "A label such as P1 counts that element's sites, in the structure's order.", "The formation energy is relative to hcp Zn, Ni's fitted energy, black P (measured enthalpies usually start from red P or else from white P, which lies higher) and O₂'s fitted energy.", "Our list of phases has no other structure of this formula, so none was compared.", "In our tests on oxides of divalent Mn or Ni, the gap in r²SCAN with a U was mostly too narrow, by up to 1.8 eV.", "r²SCAN+U can choose the wrong magnetic order, or give one to a crystal that really has none."], "values": {"formation_energy_eV_per_atom": -2.266, "energy_above_hull_meV_per_atom": 2, "band_gap_eV": 4.9, "gap_is_direct": false, "least_direct_gap_eV": 4.92, "density_g_per_cm3": 3.48, "volume_Å3_per_atom": 11.67, "magnetic_order": "antiferromagnetic", "kind_of_order_is_decided_in_this_method": true, "net_moment_μB_per_formula_unit": 0.0, "dimensions_of_bonding": 3, "is_polar": false, "nearest_neighbours_Å": {"P–O": 1.47, "Zn–O": 2.0, "Ni–O": 2.01}, "neighbours": {"Zn": "6 O (2 at 2.00, 2 at 2.13 and 2 at 2.17 Å) [ZnO₆ octahedron, angles 78 to 98°]", "Ni": "6 O (2 at 2.01, 2 at 2.07 and 2 at 2.08 Å) [NiO₆ octahedron, angles 81 to 99°]", "P1 and P2": "4 O at 1.47 to 1.60 Å", "O1": "1 P at 1.47 Å and 1 Zn at 2.00 Å (P–O–Zn 158°)", "O2 and O5": "1 P at 1.51 Å, 1 Ni at 2.07 to 2.08 Å and 1 Zn at 2.13 to 2.17 Å", "O3 and O4": "2 P at 1.59 to 1.60 Å (133 to 138° apart)", "O6": "1 P at 1.47 Å and 1 Ni at 2.01 Å (P–O–Ni 155°)"}, "shortest_distances_of_other_pairs_Å": {"Zn–Ni": 3.23}, "lowest_mixture_of_other_formulas": [{"formula": "ZnP2O6", "space_group": "C2/c", "share_of_atoms": 0.5, "formation_energy_eV_per_atom": -2.318, "structure_is_from": "the Materials Project"}, {"formula": "NiP2O6", "space_group": "C2/c", "share_of_atoms": 0.5, "formation_energy_eV_per_atom": -2.218, "structure_is_from": "our own calculations"}], "energy_above_that_mixture_meV_per_atom": 2}, "measured": ["Measured: volume 11.65 Å³/atom (diffraction)."], "structure": {"cell": {"a": 11.695, "b": 8.265, "c": 9.898, "beta": 118.53}, "sites": [["Zn", "4e", 0, 0.5514, 0.25], ["Ni", "4c", 0.25, 0.25, 0], ["P", "8f", 0.01, 0.2374, 0.4777], ["P", "8f", 0.1966, 0.0071, 0.6981], ["O", "8f", 0.034, 0.3808, 0.4074], ["O", "8f", 0.0498, 0.2563, 0.9174], ["O", "8f", 0.0749, 0.1093, 0.1536], ["O", "8f", 0.1447, 0.1433, 0.5677], ["O", "8f", 0.2019, 0.4148, 0.8232], ["O", "8f", 0.2344, 0.0749, 0.8508]], "relaxed_in": "r²SCAN+U (U = 2.4 eV on Ni)", "before_relaxation": {"source": "a calculated one from the Materials Project", "space_group": "C2/c", "cell": {"a": 11.868, "b": 8.367, "c": 10.017, "beta": 118.45}, "sites": [["Zn", "4e", 0, 0.5498, 0.25], ["Ni", "4c", 0.25, 0.25, 0], ["P", "8f", 0.0086, 0.237, 0.4776], ["P", "8f", 0.1955, 0.0084, 0.6969], ["O", "8f", 0.0316, 0.379, 0.4063], ["O", "8f", 0.0512, 0.2574, 0.9181], ["O", "8f", 0.0745, 0.1076, 0.1517], ["O", "8f", 0.1432, 0.1456, 0.568], ["O", "8f", 0.2041, 0.4174, 0.8262], ["O", "8f", 0.233, 0.0748, 0.8492]]}}, "notes_on_the_results": {"notes": ["Through its 6 O, Zn shares edges with 2 Ni, and corners with 6 P. Through its 6 O, Ni shares edges with 2 Zn, and corners with 6 P. Through its 4 O, P1 shares corners with 2 Zn, 1 Ni and 2 P (P–O–P 133 to 138°). Through its 4 O, P2 shares corners with 1 Zn, 2 Ni and 2 P (P–O–P 133 to 138°).", "The relaxed crystal is itself among the listed phases, one from the Materials Project, and the Materials Project or the COD lists a sample in its space group.", "Occupations of the d shells' natural orbitals, out of 1 for each spin, with U = 2.4 eV on Ni: Ni, majority 1.00 × 4, 0.99 and minority 1.00 × 3, 0.11 × 2.", "The band gap is indirect, from Γ to the zone-boundary point k = (1, 0, −0.5). The least direct gap lies at Γ. Here k is in the reciprocal axes of the conventional cell."]}, "run_times": {"relaxation_and_ground_state": ["The learned potential PET-OMat, first guess at the structure, which DFT may not use (36 atoms): 13 s on 4 vCPUs (AMD EPYC).", "r²SCAN+U single point, 11 runs (spin-polarised): from 10 s (36 atoms, 30 k-points, light settings) to 39 s (36 atoms, 100 k-points) on 16 vCPUs (AMD EPYC), summing to 3.3 min.", "r²SCAN+U single point (36 atoms, 30 k-points, light settings): 15 s on 4 vCPUs (AMD EPYC).", "r²SCAN+U relaxation (36 atoms, 30 k-points, spin-polarised, 7 steps): 23 s on 16 vCPUs (AMD EPYC).", "r²SCAN+U single point with band energies, 2 runs (36 atoms, 100 k-points, spin-polarised): 42 s (bands at 30 k-points) and 88 s (bands at 121 k-points) on 16 vCPUs (AMD EPYC).", "Together these used 96 vCPU-minutes."]}}